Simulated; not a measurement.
{"formula": "LaYMg14", "space_group": "P-6m2", "property": "optical response and colour of a metal", "method": {"name": "r²SCAN", "program": "dft", "known_error": "In our tests on 21 metals, its reflectance near 633 nm missed the measured one by 4 percentage points in the median, but by 19 to 28 in copper, TiN and AuAl₂, and in an earlier test by 38 in VN."}, "notes": ["The spectrum is that of independent particles, without local fields or spin–orbit coupling. The free electrons' damping isn't calculated, but taken as 0.1 eV. The transitions between bands are smeared by 0.1 eV, and their lifetimes, which would smooth peaks and dips, are left out.", "A reflectance is a flat surface's at normal incidence, and the colour is that of its mirror reflection in daylight. They and ε are means over polarisations. The film is free-standing and has that mean ε, and the sunlight is AM1.5G. The sphere is far smaller than the wavelength, and a value for a range is a mean over photon energy.", "r²SCAN misplaces the f levels of La, so the transitions from or to them are unreliable.", "The lowest plasmon is taken as the first energy at which ε₁ rises through zero with an ε₂ under 2, or under 5 if that zero is sharp. The strongest peak of energy loss can lie far higher. Over 8 eV ε₁ often grazes zero, so the plasmon can be many eV wide, and another zero could have counted. Its energy hasn't been tested against measurement."], "caution": "The crystal's structure or ground state is in some doubt; see the notes after the results.", "structure": {"cell": {"a": 6.67, "c": 10.342}, "sites": [["La", "1a", 0, 0, 0], ["Y", "1b", 0, 0, 0.5], ["Mg", "2h", "1/3", "2/3", 0.2459], ["Mg", "3j", 0.5068, 0.4932, 0], ["Mg", "3k", 0.5028, 0.4972, 0.5], ["Mg", "6n", 0.8279, 0.1721, 0.2536]], "relaxed_in": "r²SCAN", "starting_structure": "a calculated one from the Alexandria database"}, "values": {"unscreened_plasma_energy_of_free_electrons_eV": 3.41, "least_unscreened_plasma_energy_over_polarisations_eV": 2.8, "polarisation_of_plasmon_and_onset": "across c", "lowest_plasmon_eV": 10.93, "interband_onset_eV": null, "reflectance_percent": {"450 nm": 73, "550 nm": 77, "633 nm": 78, "650 nm": 79}, "permittivity_at_633_nm": {"ε1": -20, "ε2": 15}, "interband_ε2": {"0.5 eV": 163, "0.75 eV": 75, "1 eV": 49, "1.25 eV": 36, "1.5 eV": 33, "2 eV": 15, "3 eV": 6.0, "5 eV": 2.0}, "plasmonic_quality_−ε1/ε2_at_633_nm": 1.3, "colour_CIELAB": {"L*": 90, "a*": 0, "b*": 3, "C*": 3}, "sunlight_absorbed_by_an_opaque_piece_percent": 23, "daylight_through_a_10_nm_film_percent": 26, "width_of_hyperbolic_range_eV": 0.0, "absorption_of_a_small_sphere_in_water_um2_per_um3": {"400 to 700 nm": 16, "700 to 1350 nm": 2.6}, "mean_interband_ε2_from_800_to_2500_nm": 61}, "ground_state": {"method": "r²SCAN", "program": "dft", "energy_above_hull_meV_per_atom": 99, "magnetic_order": "none"}, "notes_on_the_results": {"notes": ["The free electrons' plasma energy is 3.41 eV (3.7 across c and 2.8 along c). The plasmon is given for light polarised across c, where the crystal conducts best. With the transitions between bands, the lowest plasmon lies at 10.93 eV, where that polarisation's ε₁ rises through zero and ε₂, with the free electrons' part, is 0.12.", "For light polarised across c, the ε₂ of the transitions between bands is already over 1 at 0.3 eV, the lowest energy that is looked at, so no onset is given. A clear window, in which it stays under 1 just above the plasmon, is looked for only where the plasmon lies under 5 eV.", "The absorption of a small sphere of it in water has no strong, clear peak between 0.5 and 5 eV, but rises to 200 μm² per μm³ by 5 eV. The sphere's plasmon needs ε₁ near −3.5 and a small ε₂.", "From 1.24 eV to 1.32 eV, ε₁ is negative for one polarisation and positive for another. But to count as hyperbolic it has to be larger in size than ε₂ in both, and no such range is 0.05 eV wide. Within that stretch it comes nearest at 1.28 eV, where ε is −35 + 29i across c and 0.56 + 51i along c.", "The remaining notes are on the crystal's structure and ground state.", "Learned potentials relaxed some other structures of this formula and put them higher, and DFT didn't calculate them, so one may still be lower."]}, "run_times": {"this_property": ["r²SCAN single point with independent-particle optics (16 atoms, 245 k-points, 211 bands, k·p interpolation between the k-points): 3.6 min on 4 vCPUs (Intel Xeon)."]}}